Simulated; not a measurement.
{"formula": "YAl3N4", "space_group": "Cm", "property": "a dopant's or impurity's charge states, levels and formation energy", "of": {"defect": "Ti on Y's site"}, "series": ["Guests on Y's site in YAl3N4 (Cm)", "Ti on Y's site in different crystals"], "results": {"r²SCAN": {"method": {"name": "r²SCAN supercell at one k-point, searched from several starting structures in PBEsol, corrected for its size, and set against HSE06's band edges, with the energies of the states that are stable or nearly so from a larger supercell of 144 atoms", "program": "VASP 6.6.1 for the supercells and the alignment of the band edges, and our DFT code for the host's permittivities, gap in HSE06 and competing phases, with our own scripts for the search, the relaxations and the size correction", "known_error": "As it's run here, against 45 measured levels of 3d metals on a site (19 in Si or Ge), this method was 0.21 eV off on average, or 17% of the gap (101% at worst), and mostly too high, where guessing mid-gap is 24% off. Any that it didn't find in the gap (8) count as at its edge. That missed our pass mark, since it often mistook the change from one guest to another. As it's run here, 30 levels of 3d metals were 0.19 eV from measured ones on average, or 22% of their mean depth, and mostly too high. Any that it didn't find in the gap (1) count as at its edge. The tests of the method as it's run here weren't blind: the calculation, and our rules for which values count, were refined after results on those cases had been seen, though nothing was fitted to them. With earlier builds and no larger supercell, a blind test passed our mark on 28 levels of Ti to Cu, nearly all in tetrahedral semiconductors, whose depths were 0.18 eV from measured ones on average (21% of the mean depth), though both in gaps of over 3.5 eV were 0.8 eV too high. Formation energies were checked only for 8 interstitial 3d metals in Si, and were 0.43 eV (16%) from measured ones on average, and mostly too low.", "formation_energies": "They are VASP's, all lowered by 0.11 eV, which is our DFT code's difference from it on single points at a charge of +1, each with its own elements. That is because VASP's PAW files here are lighter."}, "values": {"host_band_gap_in_HSE06_eV": 3.71, "stable_charges": [1, 0], "further_charges_may_be_stable": true, "transition_levels": [{"charges": "+1/0", "rests_on": "the carrier's orbital in the distorted cell without it, which avoids self-interaction", "above_valence_band_eV": 2.96, "below_conduction_band_eV": 0.75, "kind": "electron localised at the defect"}], "formation_energy_with_fermi_level_at_valence_band_top_eV": {"+1": -3.86, "0": -0.9}, "formation_energy_with_fermi_level_in_mid_gap_eV": -2.0, "growth_for_these_energies": {"favours_the_defect": "most", "chemical_potentials_from_elements_at_0_K_eV": {"Ti": -1.06, "Y": -1.08}, "in_equilibrium_with": ["the phases into which the crystal would decompose, in its place", "solid TiN from the Materials Project", "solid YN from the Materials Project"]}, "unpaired_electrons": {"+1": 0, "0": 1}, "capture_of_a_carrier": {"charge_before": 0, "captures": "hole", "zero_phonon_line_eV": 2.96, "relaxation_energy_eV": 0.65, "mean_phonon_energy_meV": 86, "huang_rhys_factor": 7.5, "classical_barrier_to_nonradiative_capture_eV": 2.08, "emission_peak_if_radiative_eV": 2.32, "emission_width_at_300_K_eV": 0.57}}, "bader_charges": {"method": "Bader's partition of r²SCAN's density in our DFT code, on VASP's structures and spins, in units of e. They are usually much smaller than formal charges.", "by_the_cell's_charge": {"+1": {"guest": 2.02, "atom_that_it_replaces": 1.93, "nearest_neighbours": [{"element": "N", "count": 4, "mean_charge": -2.13, "in_the_perfect_crystal": -2.27}]}}}, "second_code": {"method": "Our DFT code repeated the stable states in r²SCAN as single points on VASP's structures and spins, with its own PAW files and its own energies of the elements. It then searched each for a lower electronic state, with the spin free and the atoms held. The structures, the band edges, any change in a larger supercell and any hydrogen-like estimate are taken from the first calculation, so those aren't checked. For a localised carrier only the closed shell at its structure was repeated, since its energy is taken from that.", "levels_above_valence_band": {"(+1/0)": {"VASP_eV": 2.96, "dft_eV": 3.01, "difference_as_percent_of_the_gap": 1.3}}, "formation_energy_from_the_elements_in_mid_gap": {"VASP_eV": -1.87, "dft_eV": -1.98, "difference_as_percent": -6.0}, "search_by_charge": {"+1": "It found no state more than 0.05 eV lower."}}}, "HSE06": {"method": {"name": "HSE06 supercell at one k-point, with the atoms relaxed from where r²SCAN left them after a search in PBEsol, and corrected for its size, with r²SCAN's changes of energy in a larger supercell of 144 atoms", "program": "Our DFT code, after the semilocal runs in VASP 6.6.1, with our own scripts for the search, the relaxations and the size correction", "known_error": "As it's run here, against 45 measured levels of 3d metals on a site (19 in Si or Ge), this method was 0.18 eV off on average, or 16% of the gap (101% at worst), where guessing mid-gap is 24% off. Any that it didn't find in the gap (7) count as at its edge. That missed our pass mark, since it often mistook the change from one guest to another. As it's run here, 30 levels of 3d metals were 0.18 eV from measured ones on average, or 21% of their mean depth. Any that it didn't find in the gap (5) count as at its edge. The tests of the method as it's run here weren't blind: the calculation, and our rules for which values count, were refined after results on those cases had been seen, though nothing was fitted to them."}, "values": {"host_band_gap_eV": 3.73, "stable_charges": [1, 0], "further_charges_may_be_stable": true, "transition_levels": [{"charges": "+1/0", "above_valence_band_eV": 3.35, "below_conduction_band_eV": 0.38}], "capture_of_a_carrier": {"charge_before": 0, "captures": "hole", "zero_phonon_line_eV": 3.35, "relaxation_energy_eV": 0.83, "mean_phonon_energy_meV": 87, "huang_rhys_factor": 9.6, "classical_barrier_to_nonradiative_capture_eV": 1.9, "emission_peak_if_radiative_eV": 2.51, "emission_width_at_300_K_eV": 0.65}}}, "DD-RSH-CAM": {"method": {"name": "DD-RSH-CAM supercell at one k-point, with the atoms relaxed from where r²SCAN left them after a search in PBEsol, and corrected for its size, with r²SCAN's changes of energy in a larger supercell of 144 atoms", "program": "Our DFT code, after the semilocal runs in VASP 6.6.1, with our own scripts for the search, the relaxations and the size correction", "known_error": "As it's run here, against 42 measured levels of 3d metals on a site (19 in Si or Ge), this method was 0.23 eV off on average, or 19% of the gap (89% at worst), where guessing mid-gap is 24% off. Any that it didn't find in the gap (7) count as at its edge. That missed our pass mark, since it often mistook the change from one guest to another. It gave no value for 3 more. As it's run here, 27 levels of 3d metals were 0.44 eV from measured ones on average, or 51% of their mean depth. We count that as a miss. Any that it didn't find in the gap (7) count as at its edge. It gave no value for 3 more, which may be the harder ones. The tests of the method as it's run here weren't blind: the calculation, and our rules for which values count, were refined after results on those cases had been seen, though nothing was fitted to them."}, "values": {"host_band_gap_eV": 4.26, "stable_charges": [1, 0], "further_charges_may_be_stable": true, "transition_levels": [{"charges": "+1/0", "above_valence_band_eV": 3.62, "below_conduction_band_eV": 0.64}], "capture_of_a_carrier": {"charge_before": 0, "captures": "hole", "zero_phonon_line_eV": 3.62, "relaxation_energy_eV": 0.92, "mean_phonon_energy_meV": 87, "huang_rhys_factor": 10.6, "classical_barrier_to_nonradiative_capture_eV": 1.99, "emission_peak_if_radiative_eV": 2.7, "emission_width_at_300_K_eV": 0.69}}}}, "agreement": "The functionals r²SCAN, HSE06 and DD-RSH-CAM agree that this defect can turn positive (a donor level), and that it is stable at a charge of +1 and 0. A level counts here however deep it is, and needn't dope the crystal. Further charges may be stable in each. The one level that can be compared is (+1/0): r²SCAN, HSE06 and DD-RSH-CAM put it 80%, 90% and 85% of the way up their gaps, and differ by 10% of the gap. These results aren't independent: the hybrids start from r²SCAN's structures and spins, or from each other's, and try no other charge, and r²SCAN takes HSE06's band edges.", "formation_energy_from_the_elements_in_mid_gap": {"about": "The guest comes from its element at 0 K, and any atom that it replaces returns to its own, so no compound limits their chemical potentials. The Fermi level is in the middle of HSE06's gap, and each method has its own lowest charge there. The elements have r²SCAN's structures and magnetic orders in each method, but for weak moments and moves worth under 0.05 eV, and any change that r²SCAN found in a larger supercell is added in each. Unless it's noted otherwise, the r²SCAN and rev-vdW-DF2 values are VASP's, shifted by our DFT code's difference from it on single points in r²SCAN. The HSE06 value comes from the same code and supercells as its levels, with no dispersion forces. The rev-vdW-DF2 value comes from single points in VASP on r²SCAN's structures and spins, at each charge within 0.5 eV of the lowest in r²SCAN. HSE06's and rev-vdW-DF2's formation energies haven't been checked against measurements. HSE06's value rests on elemental Ti and Y, and a hybrid is poorly suited to a metal with partly filled d bands.", "r²SCAN": {"program": "VASP, shifted towards our DFT code", "charge": 1, "energy_eV": -1.98}, "HSE06": {"program": "our DFT code", "charge": 1, "energy_eV": -1.98, "by_charge_with_fermi_level_at_valence_band_top_eV": {"+1": -3.85, "0": -0.5}}, "rev-vdW-DF2": {"program": "VASP, shifted towards our DFT code", "charge": 1, "energy_eV": -1.83}, "agreement": {"on_the_sign": "they agree", "spread_eV": 0.15, "spread_as_percent_of_the_mean_size": 8}}, "explaining_quantities": {"about": "These are for the first supercell, and the charges that came out stable, except those whose energy is only an estimate. Each functional relaxes from the last one's structure, and stops once it's predicted to gain under 8 meV more (16 in r²SCAN, after its first step), so distances may be a few hundredths of an Å off its own minimum, or still the last one's. One k-point can split bonds that should be equal, by as much as 6% for a soft centre in a narrow gap, and so a splitting of that size doesn't show a real distortion. A guest's move off its site may be false too. Orbitals are Kohn–Sham ones at the supercell's one k-point, which misses the band edges, and count from that functional's own valence-band top with no correction for the cell's charge, so they aren't transition levels. The nearest atoms needn't all be bonded.", "host_band_edges_on_r²SCAN's_structure_with_the_mean_potentials_aligned": {"r²SCAN": {"valence_band_top_eV": 0.0, "conduction_band_bottom_eV": 2.99}, "HSE06": {"valence_band_top_eV": -0.67, "conduction_band_bottom_eV": 3.04}}, "host_static_permittivity_in_r²SCAN_principal_values": [9.7, 9.8, 11.6], "r²SCAN": {"moments_and_shares": "within VASP's atomic spheres", "nearest_atoms_of_the_replaced_atom_Å": {"N": [2.13, 2.13, 2.2, 2.21]}, "by_charge": {"+1": {"no_atom_moved_in_this_functional": true, "nearest_atoms_Å": {"N": [1.88, 1.89, 1.97, 1.98]}, "guest_off_its_site_Å": 0.03, "largest_move_of_a_host_atom_Å": 0.25, "the_cell's_moment_μB": 0, "highest_filled_orbital": {"eV": -0.1, "percent_on_the_guest": 0}, "lowest_empty_orbital": {"eV": 3.18, "percent_on_the_guest": 85}}, "0": {"nearest_atoms_Å": {"N": [1.95, 1.95, 2.03, 2.06]}, "guest_off_its_site_Å": 0.01, "largest_move_of_a_host_atom_Å": 0.18, "percent_of_the_trapped_carrier_on_the_guest": 86}}}, "HSE06": {"moments_and_shares": "Hirshfeld's and Voronoi's, in our DFT code", "nearest_atoms_of_the_replaced_atom_Å": {"N": [2.12, 2.12, 2.19, 2.21]}, "by_charge": {"+1": {"nearest_atoms_Å": {"N": [1.86, 1.86, 1.95, 1.96]}, "guest_off_its_site_Å": 0.02, "largest_move_of_a_host_atom_Å": 0.26, "the_cell's_moment_μB": 0, "highest_filled_orbital": {"eV": -0.09, "percent_on_the_guest": 0}, "lowest_empty_orbital": {"eV": 4.48, "percent_on_the_guest": 56}}, "0": {"nearest_atoms_Å": {"N": [1.96, 1.96, 2.04, 2.07]}, "guest_off_its_site_Å": 0.01, "largest_move_of_a_host_atom_Å": 0.17, "the_cell's_moment_μB": 1, "moment_on_the_guest_μB": 0.82, "highest_filled_orbital": {"eV": 2.57, "percent_on_the_guest": 73}, "lowest_empty_orbital": {"eV": 4.57, "percent_on_the_guest": 3}}}}, "DD-RSH-CAM": {"moments_and_shares": "Hirshfeld's and Voronoi's, in our DFT code", "nearest_atoms_of_the_replaced_atom_Å": {"N": [2.12, 2.12, 2.19, 2.21]}, "by_charge": {"+1": {"nearest_atoms_Å": {"N": [1.86, 1.86, 1.95, 1.95]}, "guest_off_its_site_Å": 0.02, "largest_move_of_a_host_atom_Å": 0.26, "the_cell's_moment_μB": 0, "highest_filled_orbital": {"eV": -0.09, "percent_on_the_guest": 0}, "lowest_empty_orbital": {"eV": 5.14, "percent_on_the_guest": 4}}, "0": {"nearest_atoms_Å": {"N": [1.96, 1.96, 2.04, 2.07]}, "guest_off_its_site_Å": 0.01, "largest_move_of_a_host_atom_Å": 0.16, "the_cell's_moment_μB": 1, "moment_on_the_guest_μB": 0.85, "highest_filled_orbital": {"eV": 1.93, "percent_on_the_guest": 72}, "lowest_empty_orbital": {"eV": 5.19, "percent_on_the_guest": 1}}}}}, "structure": {"host": {"relaxed_in": "r²SCAN", "relaxed_by": "our DFT code", "cell": {"a": 11.845, "b": 3.271, "c": 5.736, "beta": 118.34}, "sites": [["Y", "2a", 0, 0, 0], ["Al", "2a", 0.2359, 0, 0.8852], ["Al", "2a", 0.4979, 0, 0.4855], ["Al", "2a", 0.7508, 0, 0.414], ["N", "2a", 0.053, 0, 0.6809], ["N", "2a", 0.3036, 0, 0.2896], ["N", "2a", 0.5731, 0, 0.2669], ["N", "2a", 0.7878, 0, 0.784]], "starting_structure": "an ordered model of a disordered alloy, made by putting other elements into a structure from the Materials Project or the Crystallography Open Database and relaxing it with the learned potential PET-OMat"}, "defect_in_r²SCAN": {"supercell_vectors_Å": [[0.0, -9.812, 0.0], [9.133, 0.0, 5.029], [-8.634, -4.906, 5.067]], "the_16_nearest_atoms_from_the_guest_by_charge_Å": {"+1": [["N", 0.14, -1.43, 1.22], ["N", 0.14, 1.43, 1.22], ["N", -1.72, 0.01, -0.95], ["N", 1.37, 0.0, -1.42], ["Al", 3.11, 0.0, -0.5], ["Al", -1.28, 0.0, -2.92], ["Al", -1.34, 1.59, 2.44], ["Al", -1.34, -1.6, 2.44], ["Al", 1.87, -1.59, 2.07], ["Al", 1.87, 1.59, 2.07], ["Y", 0.03, -3.23, 0.01], ["Y", 0.03, 3.24, 0.01], ["Al", -2.76, -1.65, -0.51], ["N", 2.88, 0.0, 1.51], ["Al", -2.76, 1.66, -0.51], ["Al", 1.36, 1.65, -2.55]], "0": [["N", 0.12, -1.48, 1.27], ["N", 0.12, 1.48, 1.27], ["N", 1.37, 0.0, -1.51], ["N", -1.79, 0.0, -1.02], ["Al", 3.06, 0.0, -0.54], ["Al", 1.83, 1.59, 2.07], ["Al", 1.83, -1.59, 2.07], ["Al", -1.35, -1.6, 2.43], ["Al", -1.35, 1.6, 2.43], ["N", 2.84, 0.0, 1.49], ["Al", -1.33, 0.0, -2.92], ["Y", 0.0, -3.22, 0.01], ["Y", 0.0, 3.22, 0.01], ["Al", -2.77, -1.62, -0.55], ["Al", -2.77, 1.62, -0.55], ["Al", 1.34, 1.63, -2.57]]}}}, "notes": {"on all the methods": ["Charges from +1 to −1 were calculated, in a supercell of 72 atoms whose images lie 9.8 Å apart. There, at one mean-value k-point, away from Γ, VASP relaxed 20 defect structures with PBEsol, and then, with r²SCAN, the best at each charge that the defect held. A relaxation stops, often at its first step in the second functional, once it is predicted to gain under 4 meV more in the first or 8 meV in the second (16 after its first step), and that gain is counted. One that runs out of steps may have up to 50 meV left. The size correction (after Kumagai and Oba) uses a static permittivity of 9.7 to 11.6 by axis. Of the structures in PBEsol, 4 began from random distortions, at a charge of +1. Where PBEsol left other forms near the best there, the lowest few were relaxed in r²SCAN too. That stage found no clearly lower state that is counted.", "Only the nearest neighbours are listed, so longer bonds may be left out.", "Every value leaves out spin–orbit coupling, which in r²SCAN hardly changes the host's gap.", "The host was relaxed with its symmetry kept. On a coarser k-mesh that both codes took, VASP's gap with the supercell's PAW files differs from our DFT code's in HSE06 by −0.021 eV (−0.6%), and in DD-RSH-CAM by −0.032 eV (−0.8%).", "DD-RSH-CAM's share of exact exchange comes from the electronic permittivity in r²SCAN, and wasn't made self-consistent. Fitted to the screening in the random-phase approximation on r²SCAN's bands, its inverse range is 1.39 Å⁻¹.", "The search can still miss a lower structure. In 91 settled defects of a random sample, twelve further random starting structures at each charge that they held lowered the least energy at some Fermi level by over 0.1 eV in 11, in r²SCAN's first supercell. The median of those falls was 0.4 eV (17% of the gap), and the largest 1.9 eV. Counting unstable charges too, 27 of 424 states fell by over 0.1 eV. This record's values include no such further random structures.", "To scale any error here, 0.1 eV is 2.7% of this crystal's gap in HSE06. The tests and other runs of ours that the methods' notes cite mostly used earlier builds of the programs."], "on r²SCAN": ["Its formation energy is below zero at every Fermi level, so either the crystal takes up this defect in bulk, or a competing phase that would limit it isn't listed.", "Aligned by the mean electrostatic potential, HSE06's valence-band top lies 0.67 eV below r²SCAN's, and its conduction-band bottom 0.05 eV above r²SCAN's, whose gap is 2.99 eV with the supercell's settings. Unless it is said below, a deep level stays put while those edges move, so its depth changes by that edge's shift.", "With r²SCAN, VASP also relaxed the states that are stable or nearly so in a larger supercell, of 144 atoms whose images lie 12.4 Å apart, and corrected them likewise. That changed their energies by −0.04 eV at +1 and −0.02 eV at 0 with the electron trapped. The results include those changes, while the structures and the relaxation that follows a capture are the first cell's. Any other charge takes the change of the nearest one that was repeated without a trapped carrier. Counting from the valence-band top, the first cell alone gave (+1/0) at 2.95 eV.", "At the level (+1/0) the electron is localised on a single Ti (one with 4 N neighbours). Its energy is taken from the orbital that it fills, in the distorted cell with that orbital empty, since r²SCAN would spread it out, and moves with the conduction-band bottom from r²SCAN to HSE06. It isn't known whether the defect can turn negative, since no starting structure put a second electron into the first one's distortion.", "At a charge of +1, it has 4 N at 1.88 to 1.98 Å, where Y had 4 N at 2.12 to 2.21 Å. At a charge of 0 the defect has the localised electron. 86% of its orbital is on one Ti. The Ti's 4 bonds to N, of 1.88 to 1.98 Å, lengthen by between 0.06 and 0.09 Å.", "These energies put the crystal 276 meV per atom above its competing phases of other formulas, so it is taken as level with them, which narrows the chemical potentials' range or fixes them.", "At a charge of 0 the defect can capture a hole from the valence-band top, which frees 2.96 eV. The atoms then move, by 0.9 amu^½ Å in mass-weighted distance, and give 0.65 eV to phonons, so the emission peaks at 2.32 eV. Of that relaxation, 0.20 eV is the correction for the cell's size, mostly for the ions' polarisation beyond it. The motion and its forces are only those within the cell. By the forces that set off that motion, the phonons' mean energy is 86 meV, and so the Huang–Rhys factor is 7.5. That makes the band 0.55 eV wide at half its height in the cold, and 0.57 eV at 300 K. The two states' parabolas cross 2.1 eV up, which is the classical barrier to capture without light. Any error in HSE06's gap passes into these energies. Stiff modes rule the phonons' mean energy, so the Huang–Rhys factor is a lower bound. This isn't the light of a transition within Ti's own d or f shells, which wasn't calculated. The hole is taken from its band's edge, though by this method it first traps itself in this crystal, by perhaps 0.18 eV, which would lower the zero-phonon line by as much. In our tests of an earlier version of this method in GaN, emission peaks were 0.15 to 0.9 eV too low, or 4 to 26% of its gap.", "Where Ti has a partly filled d or f shell, its levels are less sure, since r²SCAN misplaces such a shell.", "With the Fermi level at the valence-band top, the formation energy is 3.90 eV at a charge of −1. By these runs that charge is never stable, and in a larger cell the defect may not keep it.", "N₂ is taken as no richer than at 1000 K and 1 bar, and all else is at 0 K. No growth is in equilibrium with so unstable a crystal. ", "HSE06 often makes so wide a gap too narrow, by a few tenths of an eV or, in the widest, by over 2 eV, so levels may lie further from one edge or both than is given, and one just inside the true gap may be missed. The edges' error also passes into the formation energies of charged states, and of those with a shallow or localised carrier.", "The chemical potentials rest on energies at 0 K in r²SCAN, by our DFT code, of the elements, the host and any competing phases, each relaxed within its symmetry and searched for lower magnetic states in small cells. Those phases were picked from lists of known and predicted crystals by earlier calculations and learned potentials' estimates, so one may have been missed. Unmeasured cells that seem to be only the host with a little of the guest weren't counted.", "The formation energy depends only on the difference between the two chemical potentials, and other pairs may give the same."], "on HSE06": ["Our DFT code then relaxed the perfect cell and four of the defect's structures in HSE06, on the same lattice. The perfect cell's atoms moved by up to 0.01 Å, which gained 0.02 eV, and the defect's structures were given the same moves beforehand. The valence-band top and the gap of 3.73 eV are HSE06's by our DFT code for the crystal's own cell, whose atoms were relaxed likewise, but on a k-mesh and with its symmetry kept. That widened the gap by 0.02 eV.", "At each structure's end our DFT code searched for a lower electronic state, with the net spin free. The atoms were held in that search, so it can miss a state that is lower only once they have moved. For the states that count it found none more than 0.03 eV lower.", "With r²SCAN, VASP also relaxed the states that are stable or nearly so in a larger supercell, of 144 atoms whose images lie 12.4 Å apart, and corrected them likewise. That changed their energies by −0.04 eV at +1 and −0.02 eV at 0. HSE06 wasn't run in that cell, and its energies at those charges are given the same changes. Any other charge takes the change of the nearest one that was repeated without a trapped carrier. Where its own electron is spread and not trapped, that state takes the change of the one without it.", "As the Fermi level rises through the gap, the defect's charge goes from +1 to 0. (+1/0) lies 3.35 eV above the valence-band top and 0.38 eV below the conduction-band bottom. No negative state was found to be stable in the gap (but no starting structure put a second electron into the first one's distortion).", "Counting from the valence-band top, the study from r²SCAN's energies, in HSE06's gap of 3.71 eV on r²SCAN's structure, has (+1/0) at 2.96 eV. That study's energy at a charge of 0 isn't plain r²SCAN's, whose self-interaction tends to spread a carrier. The trapped electron's energy is taken from its orbital, as calculated in the same structure without that carrier.", "At a charge of +1, it has 4 N at 1.86 to 1.96 Å, where Y had 4 N at 2.12 to 2.21 Å. At a charge of 0, with one unpaired electron and 83% of the atoms' spin on one Ti, it has 4 N at 1.96 to 2.07 Å, where Y had 4 N at 2.12 to 2.21 Å.", "The defect's own relaxation in HSE06 gained 0.01 eV at +1, 0.00 eV at 0 and 0.01 eV at −1. With self-interaction taken out, the study in r²SCAN traps an electron 0.75 eV from the conduction-band bottom, at a charge of 0. Methods can differ by half an eV or more on such a carrier, even on one structure.", "At a charge of 0 the defect can capture a hole from the valence-band top, which frees 3.35 eV. The atoms then move, by 1.1 amu^½ Å in mass-weighted distance, and give 0.83 eV to phonons, so the emission peaks at 2.51 eV. Of that relaxation, 0.22 eV is the correction for the cell's size, mostly for the ions' polarisation beyond it. The motion and its forces are only those within the cell. By the forces that set off that motion, the phonons' mean energy is 87 meV, and so the Huang–Rhys factor is 9.6. That makes the band 0.63 eV wide at half its height in the cold, and 0.65 eV at 300 K. The two states' parabolas cross 1.9 eV up, which is the classical barrier to capture without light. Any error in HSE06's gap passes into these energies. Stiff modes rule the phonons' mean energy, so the Huang–Rhys factor is a lower bound. This isn't the light of a transition within Ti's own d or f shells, which wasn't calculated. This hybrid's light, as it's calculated here, wasn't checked against measurement.", "Where Ti has a partly filled d or f shell, its levels are less sure, since its starting structures and spins come from semilocal functionals, and a hybrid too can misplace such a shell.", "HSE06 often makes so wide a gap too narrow, by a few tenths of an eV or, in the widest, by over 2 eV, so levels may lie further from one edge or both than is given, and one just inside the true gap may be missed."], "on DD-RSH-CAM": ["Our DFT code then relaxed the perfect cell and five of the defect's structures in DD-RSH-CAM, on the same lattice. The perfect cell's atoms moved by up to 0.01 Å, which gained 0.03 eV, and the defect's structures were given the same moves beforehand. The valence-band top and the gap of 4.26 eV are DD-RSH-CAM's by our DFT code for the crystal's own cell, whose atoms were relaxed likewise, but on a k-mesh and with its symmetry kept. That widened the gap by 0.04 eV. DD-RSH-CAM's share of exact exchange falls from 100% at short range to 20% at long range, which is the inverse of the crystal's electronic permittivity, and is half way between at 0.3 Å.", "At each structure's end our DFT code searched for a lower electronic state, with the net spin free. The atoms were held in that search, so it can miss a state that is lower only once they have moved. For the states that count it found none more than 0.03 eV lower.", "With r²SCAN, VASP also relaxed the states that are stable or nearly so in a larger supercell, of 144 atoms whose images lie 12.4 Å apart, and corrected them likewise. That changed their energies by −0.04 eV at +1 and −0.02 eV at 0. DD-RSH-CAM wasn't run in that cell, and its energies at those charges are given the same changes. Any other charge takes the change of the nearest one that was repeated without a trapped carrier. Where its own electron is spread and not trapped, that state takes the change of the one without it.", "As the Fermi level rises through the gap, the defect's charge goes from +1 to 0. (+1/0) lies 3.62 eV above the valence-band top and 0.64 eV below the conduction-band bottom. No negative state was found to be stable in the gap (but no starting structure put a second electron into the first one's distortion).", "Counting from the valence-band top, the study from r²SCAN's energies, in HSE06's gap of 3.7 eV, has (+1/0) at 2.96 eV. That puts (+1/0) 0.75 eV below HSE06's conduction-band bottom. That study's energy at a charge of 0 isn't plain r²SCAN's, whose self-interaction tends to spread a carrier. The trapped electron's energy is taken from its orbital, as calculated in the same structure without that carrier.", "At a charge of +1, it has 4 N at 1.86 to 1.95 Å, where Y had 4 N at 2.12 to 2.21 Å. At a charge of 0, with one unpaired electron and 86% of the atoms' spin on one Ti, it has 4 N at 1.96 to 2.07 Å, where Y had 4 N at 2.12 to 2.21 Å.", "The defect's own relaxation in DD-RSH-CAM gained 0.02 eV at +1, 0.01 eV at 0 and 0.02 eV at −1. With self-interaction taken out, the study in r²SCAN traps an electron 0.75 eV from the conduction-band bottom, at a charge of 0. Methods can differ by half an eV or more on such a carrier, even on one structure.", "At a charge of 0 the defect can capture a hole from the valence-band top, which frees 3.62 eV. The atoms then move, by 1.1 amu^½ Å in mass-weighted distance, and give 0.92 eV to phonons, so the emission peaks at 2.70 eV. Of that relaxation, 0.22 eV is the correction for the cell's size, mostly for the ions' polarisation beyond it. The motion and its forces are only those within the cell. By the forces that set off that motion, the phonons' mean energy is 87 meV, and so the Huang–Rhys factor is 11. That makes the band 0.67 eV wide at half its height in the cold, and 0.69 eV at 300 K. The two states' parabolas cross 2.0 eV up, which is the classical barrier to capture without light. Any error in DD-RSH-CAM's gap passes into these energies. Stiff modes rule the phonons' mean energy, so the Huang–Rhys factor is a lower bound. This isn't the light of a transition within Ti's own d or f shells, which wasn't calculated. This hybrid's light, as it's calculated here, wasn't checked against measurement.", "Where Ti has a partly filled d or f shell, its levels are less sure, since its starting structures and spins come from semilocal functionals, and a hybrid too can misplace such a shell."]}, "run_times": ["HSE06 single point, with a search for lower states, in our DFT code, 2 runs (72 atoms): 72 to 175 s each on 8 vCPUs (AMD EPYC).", "HSE06 relaxation, with a search for lower states, in our DFT code, 5 runs (72 atoms): 117 to 1,468 s each on 8 vCPUs (AMD EPYC, Intel Xeon).", "HSE06 band edges of the host in our DFT code (8 atoms): 15 s on 16 vCPUs (AMD EPYC).", "HSE06 relaxation of the host's own cell in our DFT code (8 atoms): 34 s on 8 vCPUs (AMD EPYC).", "HSE06 band edges of the host in our DFT code (8 atoms): 35 s on 8 vCPUs (Intel Xeon).", "DD-RSH-CAM single point, with a search for lower states, in our DFT code, 2 runs (72 atoms): 93 to 261 s each on 8 vCPUs (AMD EPYC).", "DD-RSH-CAM relaxation, with a search for lower states, in our DFT code, 6 runs (72 atoms): 179 to 4,235 s each on 8 vCPUs (AMD EPYC, Intel Xeon).", "DD-RSH-CAM band edges of the host in our DFT code (8 atoms): 25 s on 16 vCPUs (AMD EPYC).", "DD-RSH-CAM relaxation of the host's own cell in our DFT code (8 atoms): 42 s on 8 vCPUs (AMD EPYC).", "DD-RSH-CAM band edges of the host in our DFT code (8 atoms): 39 s on 8 vCPUs (AMD EPYC).", "HSE06 single point of a reference in our DFT code, 2 runs (2 atoms): 49 to 66 s each on 8 vCPUs (Intel Xeon).", "r²SCAN single point, with a search for lower states, in our DFT code, 3 runs (72 atoms): 29 to 82 s each on 8 vCPUs (AMD EPYC, Intel Xeon).", "r²SCAN single point of a reference in our DFT code, 2 runs (2 atoms): 10 s each on 8 vCPUs (AMD EPYC, Intel Xeon)."]}